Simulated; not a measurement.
{"formula": "BiFeO3", "space_group": "R3c", "property": "the elastic constants, and the bulk, shear and Young's moduli", "method": {"name": "small strains, starting from the crystal as relaxed in LDA", "program": "our DFT code", "run_in": "LDA", "as_run": ["Our DFT code strained the relaxed crystal, in LDA."], "by_quantity": ["bulk modulus: LDA, Hill's mean"], "in_general": "The cell is strained slightly along each independent direction, its atoms are relaxed, and the elastic constants are read from the stresses, in the ground state's own method and magnetic order. The moduli are Hill's means for a dense polycrystal at 0 K. They say how a perfect crystal gives at first, and nothing of when it yields or breaks. Our DFT code, VASP or ABINIT gives the forces and stresses, and our own scripts fit the constants to them. Outside our DFT code they also relax the atoms, and they correct VASP's stress for its cutoff."}, "notes": ["Our DFT code strained the relaxed crystal, in LDA."], "caution": "Some of these results are doubtful; see the notes after them.", "structure": {"cell": {"a": 5.482, "c": 13.35}, "sites": [["Bi", "6a", 0, 0, 0], ["Fe", "6a", 0, 0, 0.2301], ["O", "18b", 0.1041, 0.3512, 0.2936]], "relaxed_in": "LDA", "starting_structure": "a measured one from the Crystallography Open Database"}, "values": {"bulk_modulus_in_GPa": 124, "shear_modulus_in_GPa": 38, "Young's_modulus_in_GPa": 103}, "notes_on_the_results": {"notes": ["Elastic constants in GPa (atoms relaxed under strains of about 1%, x along a and y in the plane of a and b): C₁₁ = 236, C₁₂ = 151, C₁₃ = 65.4, C₃₃ = 150, C₄₄ = 40.3, C₁₄ = 26.1.", "A polycrystal, by Hill's mean: bulk modulus 124 GPa, shear modulus 37.8 GPa, Young's modulus 103 GPa, Poisson's ratio 0.36. The crystal is so anisotropic that the mean is only a rough guide, since Reuss's and Voigt's bounds put the shear modulus between 28.4 and 47.3 GPa."]}, "run_times": {"this_calculation": ["Our DFT code, LDA relaxation in a fixed cell for the elastic constants, 5 runs (10 atoms, 432 k-points, spin-polarised): from 9 s (1 step) to 2.6 min (5 steps) on 16 vCPUs, summing to 5.3 min."]}}